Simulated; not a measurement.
{"formula": "LiSrH3", "space_group": "Pm-3m", "property": "band gap", "method": {"name": "HSE06, without phonons or spin–orbit coupling, but for the values that name the coupling", "program": "dft", "known_error": "In our tests on 150 semiconductors to which it gave 1 to 4 eV, HSE06 missed the measured gap by 0.3 eV on average, and was up to about 1 eV too narrow in ionic ones."}, "caution": "The crystal's structure or ground state is in some doubt; see the notes after the results.", "structure": {"cell": {"a": 3.795}, "sites": [["Li", "1a", 0, 0, 0], ["Sr", "1b", 0.5, 0.5, 0.5], ["H", "3d", 0.5, 0, 0]], "relaxed_in": "r²SCAN", "starting_structure": "a calculated one from the Alexandria database"}, "values": {"band_gap_eV": 2.77, "gap_type": "indirect", "valence_top_at": "X", "conduction_bottom_at": "M", "least_direct_gap_eV": 3.94, "least_direct_gap_at": "X", "band_gap_with_spin_orbit_eV": 2.77}, "ground_state": {"method": "r²SCAN", "program": "dft", "energy_above_hull_meV_per_atom": 0, "band_gap_eV": 2.42, "magnetic_order": "none"}, "notes_on_the_results": {"notes": ["Spin–orbit coupling doesn't change the gap in r²SCAN on this structure, and so is taken not to change HSE06's.", "The remaining notes are on the crystal's structure and ground state.", "Learned potentials relaxed some other structures of this formula and put them higher, and DFT didn't calculate them, so one may still be lower."]}, "run_times": {"this_property": ["HSE06 single point (5 atoms, 256 k-points): 6 s on 16 vCPUs (AMD EPYC).", "r²SCAN+SOC single point with band energies (5 atoms, 256 k-points, with a search for the band edges over many further k-points): 5 s on 4 vCPUs (Intel Xeon).", "Together these used 1.9 vCPU-minutes.", "Of these, the runs added for a study of the band edges with spin–orbit coupling (methods run: r²SCAN+SOC) used 20 vCPU-seconds.", "A calculation may also rest on runs that weren't added for it."]}}